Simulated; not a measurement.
{"formula": "FePt", "space_group": "P4/mmm", "property": "core-level shift in X-ray photoemission", "of": {"line": "Fe 2p", "reference": "LaFePO, in space group 129"}, "method": {"name": "r²SCAN without spin–orbit coupling, with a core electron lifted to the Fermi level on one atom in a supercell of 32 atoms, and the valence electrons relaxed (ΔSCF). Our own script subtracts the reference crystal's result", "program": "VASP 6.6.1", "known_error": "Our only tests on magnets were ten lines of Fe, Co, Ni, NiO, Co₃Sn₂S₂, CuBi₂O₄ and VN (to which r²SCAN gives moments), of which divalent Cu's lay 1.5 eV below the measured one, and the others from 0.7 below to 0.4 above, while in ionic oxides without moments most lines were about 1 eV too high."}, "notes": ["A positive shift is a higher binding energy than the reference's. The initial-state part is from the level's depth in the ground state, and the screening part is positive where the hole is screened less well than in the reference. Satellites, vibrations and surfaces are left out.", "The level's depth is from the crystal's own cell, and the screening part from two runs of the supercell with the same settings, with the hole and without. There the hole's atom is a species of its own, and the others may have softer PAW files.", "The reference was calculated at its structure as relaxed in r²SCAN.", "The remaining notes are on the crystal's structure and ground state.", "r²SCAN can give a metal moments that are too large, or that the real one lacks, and can choose the wrong order."], "caution": "Some of these results are doubtful; see the notes after them.", "values": {"binding_energy_from_the_fermi_level_eV": 707.4, "binding_energy_shift_eV": 0.6, "initial_state_part_eV": 0.74, "screening_part_eV": -0.15, "counted_from": "the Fermi level", "reference_counted_from": "the Fermi level"}, "structure": {"cell": {"a": 2.732, "c": 3.726}, "sites": [["Fe", "1a", 0, 0, 0], ["Pt", "1d", 0.5, 0.5, 0.5]], "relaxed_in": "r²SCAN", "starting_structure": "a measured one from the Crystallography Open Database"}, "ground_state": {"method": "r²SCAN", "program": "our DFT code", "energy_above_hull_meV_per_atom": 0, "magnetic_order": "ferromagnetic"}, "notes_on_the_results": {"notes": ["The spins were started in the crystal's ferromagnetic order. The reference, LaFePO, is calculated with no moments allowed, so any shift includes what the moments themselves do. The calculated moment on Fe, if it is real, would split the line into a multiplet. That is left out, since the level is averaged over both spins, so a spectrum's tallest peak may lie elsewhere. The hole changes its atom's valence moment from 3.3 to 2.1 μB. A real line then has satellites, and this is the energy of its best screened part."]}, "run_times": {"this_property": ["VASP, r²SCAN ground state with its core levels, 2 runs: 94 s (2 atoms, 7,436 k-points, spin-polarised) and 13 min (8 atoms, 648 k-points) on 16 vCPUs.", "VASP, r²SCAN ΔSCF core-level binding energy from a ground state and a core-hole run, 2 runs: 25 min (32 atoms, 75 k-points, spin-polarised) and 51 min (64 atoms, 3×3×3 k-mesh) on 16 vCPUs.", "Together these used 24 vCPU-hours.", "Its runs, timed or not, include those on its reference."]}}